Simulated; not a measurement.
{"formula": "SmAlO3", "space_group": "Pnma", "property": "the electronic and static permittivities, Born charges and optical vibrations at Γ", "method": {"name": "the dielectric response, starting from the crystal as relaxed in r²SCAN0", "program": "our DFT code", "run_in": "r²SCAN0", "by_quantity": ["birefringence: r²SCAN0, of the electrons alone, at long wavelengths; in size", "refractive index: r²SCAN0, of the electrons alone, at long wavelengths"], "in_general": "Perturbation theory gives the electronic permittivity and, except in most magnets, the Born charges. Where it can't take the ground state's functional, another stands in. Harmonic vibrations give the ions' part. Against measurements, r²SCAN's electronic permittivity was typically 5% off (HSE06's 2%), at worst 31% high or 66% low, and the top frequency 3%. Across 120 crystals, r²SCAN's static permittivity was typically 4% off below 20, and 21% above. Our DFT code gives the electrons' response and force constants. A repeat uses VASP. Our own scripts take slopes where runs give only forces or Berry phases, impose symmetry and sum rules, find the modes, and apply Gonze and Lee's formulas.", "caveats": ["Our DFT code calculated the response to a field and the vibrations at Γ by perturbation theory in r²SCAN0, for the relaxed crystal. The force constants come from a coarser k-mesh than usual, and are corrected by the change that r²SCAN shows between the two. The field's k-mesh was a little too coarse. So the response is corrected by two thirds of the change that r²SCAN shows from that mesh to a converged one, since HSE06's electronic permittivity changed by about that share in our tests.", "Our PAW files hold the 4f electrons of Sm in the core, as those of a trivalent ion, so its 4f moments and levels are left out unless a method treats that shell by name."]}, "values": {"electronic_permittivity": 3.78, "static_permittivity": 18.1, "refractive_index": 1.943, "birefringence": 0.032, "lowest_optical_vibration_at_Γ_in_cm⁻¹": 85, "highest_vibration_at_Γ_without_the_longitudinal_shift_in_cm⁻¹": 789, "highest_vibration_at_Γ_with_the_longitudinal_shift_in_cm⁻¹": 789}, "structure": {"cell": {"a": 5.26, "b": 7.424, "c": 5.256}, "sites": [["Sm", "4c", 0.0283, 0.25, 0.4933], ["Al", "4a", 0, 0, 0], ["O", "4c", 0.4902, 0.25, 0.5661], ["O", "8d", 0.2234, 0.5353, 0.724]], "relaxed_in": "r²SCAN0", "starting_structure": "a measured one from the Crystallography Open Database"}, "notes_on_the_results": {"notes": ["Our DFT code calculated the response to a field and the vibrations at Γ by perturbation theory in r²SCAN0, for the relaxed crystal. The force constants come from a coarser k-mesh than usual, and are corrected by the change that r²SCAN shows between the two. The field's k-mesh was a little too coarse. So the response is corrected by two thirds of the change that r²SCAN shows from that mesh to a converged one, since HSE06's electronic permittivity changed by about that share in our tests. Uncorrected, its mean is 3.77.", "Electronic permittivity ε∞, with the ions held: 3.77 along a, 3.71 along b and 3.84 along c, with a mean of 3.78. Well below the gap and above the vibrations, the mean gives a refractive index of 1.943, and the birefringence is 0.032.", "Born charges in e, as means over directions: Sm +4.05, Al +2.96, O1 −2.34, O2 −2.34.", "Static permittivity, with the ions free and the cell held: 19.8 along a, 17.3 along b and 17.3 along c, with a mean of 18.1. Of the 14.4 that the ions add to the mean, 3.54 comes from the vibration at 198 cm⁻¹ (kinetic energy 50% O, 35% Sm and 15% Al), 3.06 from that at 209 cm⁻¹ (51% O, 32% Sm and 17% Al) and 2.87 from that at 219 cm⁻¹ (50% O, 32% Sm and 18% Al). The lowest vibration that adds 0.1 or more is at 142 cm⁻¹ (89% Sm), and adds 0.39. The polar vibrations' mean frequency, weighted by what each adds and taken over inverse squares, is 234 cm⁻¹.", "Optical vibrations at Γ, without the longitudinal shift, run from 85 to 789 cm⁻¹, and number 57. The lowest one's kinetic energy is 88% Sm and 12% O, and the highest one's 100% O. With the field that a long polar wave brings, the polar vibrations reach 783 cm⁻¹ at most, so the highest frequency is still the 789 of one that isn't polar."]}, "run_times": {"this_calculation": ["Our DFT code, r²SCAN0 DFPT Γ-point phonons with their ground state (20 atoms, 24 k-points): 12 min on 16 vCPUs (AMD EPYC).", "Our DFT code, r²SCAN DFPT Γ-point phonons with their ground state, 2 runs (20 atoms): 50 s (24 k-points) and 85 s (54 k-points) on 16 vCPUs (AMD EPYC).", "Our DFT code, r²SCAN0 single point (20 atoms, 18 k-points): 29 s on 16 vCPUs (AMD EPYC).", "Our DFT code, r²SCAN0 DFPT permittivity and Born charges with their ground state (20 atoms, 18 k-points): 2.5 min on 16 vCPUs (AMD EPYC).", "Our DFT code, r²SCAN DFPT permittivity and Born charges with their ground state, 2 runs (20 atoms): 23 s (18 k-points) and 37 s (54 k-points) on 16 vCPUs (AMD EPYC).", "Together these used 4.7 vCPU-hours."]}}